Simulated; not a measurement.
{"formula": "Ti3Ru4Sn", "space_group": "Pmmm", "property": "orbital make-up of the electronic states", "method": {"name": "r²SCAN, with Löwdin's projections of the states", "program": "our DFT code", "known_error": "In our tests on 61 crystals, our DFT code and VASP agreed within 0.05 eV on a centre and 1 point on a share nine times in ten, but another choice of orbitals often changes a share by 10 to 60% of itself, and typically moves a centre by 0.1 eV, or by 0.3 for an early metal's d and 0.7 for a metal's p."}, "notes": ["Our DFT code projects the states on free atoms' orbitals, made orthogonal by Löwdin's method, and our own script averages over energy, so counts and shares are approximate.", "A shell's centre is the mean energy of the middle 80% of its filled states, over all its element's atoms, and its marks are the means around their 10% and 90% points. Its count includes its share of the bonds, so a formally empty shell has one too.", "Energies are from the Fermi level, and states are counted down to −12 eV, or −17 for Ti 3d, Sn 5s and Sn 5p. A shell may have gaps between its marks, so its centre is a mean and needn't be a level. Weight in a distant band can pull a mark far out, and the centre too.", "Densities of states are of both spins, and are converged to about 5%, except beside narrow peaks and in dips. Those at the Fermi level are averaged over about 0.1 eV, so beside a steep edge they take in its tail.", "The rest of the states lies in shells that aren't named, such as most elements' outer s, or in no orbital, as between the atoms. Most metals' empty p shells aren't projected on, so their neighbours' counts and shares take in part of that weight.", "These states are calculated without spin–orbit coupling, which would split Sn 5p."], "values": {"filled_shells": {"Ti 3d": {"electrons_per_atom": 2.7, "centre_eV": -2.76, "lower_mark_eV": -4.6, "upper_mark_eV": -1.0}, "Ru 4d": {"electrons_per_atom": 7.4, "centre_eV": -2.93, "lower_mark_eV": -4.7, "upper_mark_eV": -1.4}, "Sn 5s": {"electrons_per_atom": 1.2, "centre_eV": -9.12, "lower_mark_eV": -10.7, "upper_mark_eV": -4.5}, "Sn 5p": {"electrons_per_atom": 2.7, "centre_eV": -4.49, "lower_mark_eV": -6.9, "upper_mark_eV": -1.6}}, "states_at_the_fermi_level_per_eV_per_atom": 0.13, "mean_states_per_eV_per_atom_in_ranges_from_the_fermi_level": {"−1.5 to 0 eV": 0.54, "−0.3 to 0 eV": 0.11, "0 to 0.3 eV": 0.14, "0 to 1.5 eV": 1.21}, "shares_at_the_fermi_level_percent": {"Ti 3d": 50, "Ru 4d": 25, "Sn 5p": 4, "Sn 5s": 2, "the rest": 18}, "states_at_the_fermi_level_per_eV_per_atom_of_its_element": {"Ti 3d": 0.17, "Ru 4d": 0.065, "Sn 5s": 0.019, "Sn 5p": 0.043}}, "structure": {"cell": {"a": 3.116, "b": 4.369, "c": 8.757}, "sites": [["Ti", "1a", 0, 0, 0], ["Ti", "2r", 0, 0.5, 0.2482], ["Ru", "1f", 0.5, 0.5, 0], ["Ru", "1h", 0.5, 0.5, 0.5], ["Ru", "2s", 0.5, 0, 0.2407], ["Sn", "1c", 0, 0, 0.5]], "relaxed_in": "r²SCAN", "starting_structure": "a calculated one from the Alexandria database"}, "ground_state": {"method": "r²SCAN", "program": "our DFT code", "energy_above_hull_meV_per_atom": 46, "magnetic_order": "none"}, "notes_on_the_results": {"notes": ["Within 1.5 eV of the Fermi level the density of states, per eV and atom and averaged over about 0.1 eV, is highest (2.15) at +0.90 eV. Within 1.5 eV of the Fermi level it is lowest (0.11) at −0.15 eV."]}, "run_times": {"this_property": ["Our DFT code, r²SCAN single point with density of states (8 atoms, 352 k-points, 2,520-point k-mesh for the density of states): 26 s on 16 vCPUs (AMD EPYC)."]}}